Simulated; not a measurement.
{"formula": "Pd6GeBi2", "space_group": "Immm", "property": "optical response and colour of a metal", "method": {"name": "r²SCAN", "program": "dft", "known_error": "In our tests on 21 metals, its reflectance near 633 nm missed the measured one by 4 percentage points in the median, but by 19 to 28 in copper, TiN and AuAl₂, and in an earlier test by 38 in VN."}, "notes": ["The spectrum is that of independent particles, without local fields or spin–orbit coupling. The free electrons' damping isn't calculated, but taken as 0.1 eV. The transitions between bands are smeared by 0.1 eV, and their lifetimes, which would smooth peaks and dips, are left out.", "A reflectance is a flat surface's at normal incidence, and the colour is that of its mirror reflection in daylight. They and ε are means over polarisations. The film is free-standing and has that mean ε, and the sunlight is AM1.5G. The sphere is far smaller than the wavelength, and a value for a range is a mean over photon energy.", "The lowest plasmon is taken as the first energy at which ε₁ rises through zero with an ε₂ under 2, or under 5 if that zero is sharp."], "structure": {"cell": {"a": 3.891, "b": 7.283, "c": 12.202}, "sites": [["Pd", "4g", 0, 0.2058, 0], ["Pd", "8l", 0, 0.2851, 0.3357], ["Ge", "2b", 0, 0.5, 0.5], ["Bi", "4j", 0.5, 0, 0.3498]], "relaxed_in": "r²SCAN", "starting_structure": "a calculated one from the Alexandria database"}, "values": {"unscreened_plasma_energy_of_free_electrons_eV": 4.88, "least_unscreened_plasma_energy_over_polarisations_eV": 3.71, "polarisation_of_plasmon_and_onset": "along b", "lowest_plasmon_eV": null, "interband_onset_eV": null, "reflectance_percent": {"450 nm": 52, "550 nm": 57, "633 nm": 61, "650 nm": 62}, "permittivity_at_633_nm": {"ε1": -7.4, "ε2": 16}, "interband_ε2": {"0.5 eV": 62, "0.75 eV": 41, "1 eV": 38, "1.25 eV": 32, "1.5 eV": 25, "2 eV": 15, "3 eV": 11, "5 eV": 5.9}, "plasmonic_quality_−ε1/ε2_at_633_nm": 0.46, "colour_CIELAB": {"L*": 80, "a*": 1, "b*": 5, "C*": 5}, "sunlight_absorbed_by_an_opaque_piece_percent": 36, "daylight_through_a_10_nm_film_percent": 29, "width_of_hyperbolic_range_eV": 0.0, "absorption_of_a_small_sphere_in_water_um2_per_um3": {"400 to 700 nm": 19, "700 to 1350 nm": 4.7}, "mean_interband_ε2_from_800_to_2500_nm": 38}, "ground_state": {"method": "r²SCAN", "program": "dft", "energy_above_hull_meV_per_atom": 90, "magnetic_order": "none"}, "notes_on_the_results": {"notes": ["The free electrons' plasma energy is 4.88 eV (4.2 along a, 6.3 along b and 3.7 along c). The plasmon is given for light polarised along b, where the crystal conducts best. That polarisation's ε₁ first rises through zero at 8.17 eV, but with an ε₂ of 2.5 that is too damped to count as a plasmon. With such a loss a zero counts only if its width is under a fifth of its energy, and this one's width is 3.24 eV. That polarisation has no plasmon up to 24 eV.", "For light polarised along b, the ε₂ of the transitions between bands is already over 1 at 0.3 eV, the lowest energy that is looked at, so no onset is given.", "At 633 nm, by axis, ε is −4.0 + 16i along a, −13 + 15i along b and −4.8 + 17i along c. Depending on the polarisation, it reflects 55% along a, 70% along b and 57% along c, a contrast of 15 points.", "The absorption of a small sphere of it in water has no strong, clear peak between 0.5 and 5 eV, but rises to 85 μm² per μm³ by 5 eV. The sphere's plasmon needs ε₁ near −3.5 and a small ε₂.", "From 7.60 eV to 8 eV, the highest that is looked at, ε₁ is negative for one polarisation and positive for another, and that is the widest of several such stretches. But to count as hyperbolic it has to be larger in size than ε₂ in both, and no such range is 0.05 eV wide. Within that stretch it comes nearest at 7.89 eV, where ε is 0.32 + 2.8i along a, −0.30 + 2.6i along b and 0.20 + 2.8i along c."]}, "run_times": {"this_property": ["r²SCAN single point with independent-particle optics (9 atoms, 432 k-points, 159 bands, k·p interpolation between the k-points): 5.5 min on 4 vCPUs (Intel Xeon)."]}}